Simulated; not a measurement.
{"material": "amorphous Si₂₉Ge₂₃S₂₄Se₂₄", "nominal_atomic_percent": {"Ge": 23.0, "S": 24.0, "Se": 24.0, "Si": 29.0}, "how_its_cells_were_made": "A learned potential (a NEP) cooled 6 melts of about 100 atoms (starting temperature 1200 K) at 0.7 K/ps, under 0.3 GPa, and another, PET-MAD, annealed them. VASP, in r²SCAN+rVV10 without spin, then relaxed each glass's atoms and volume at 0 K. The melts were cooled under a load, which was chosen to bring six trial glasses near their measured densities. So fast a quench leaves more disorder than a real glass has, and the composition may really crystallise or unmix.", "cell": "Number 6 of 6. One cell's values scatter about the glass's.", "atoms_in_the_cell": {"Ge": 23, "S": 24, "Se": 24, "Si": 29}, "structure": {"method": "A learned potential's quench, last relaxed in r²SCAN+rVV10 by our DFT code.", "cubic_cell_side_angstrom": 13.853, "positions_angstrom": {"Ge": [[12.03, 10.86, 5.4], [7.86, 12.67, 13.67], [0.87, 4.06, 8.35], [9.77, 9.86, 1.92], [10.42, 2.12, 13.49], [7.44, 7.95, 9.83], [1.54, 3.96, 10.75], [3.84, 1.62, 4.34], [12.23, 3.93, 7.89], [13.24, 4.54, 11.76], [8.54, 9.09, 3.93], [8.82, 3.79, 12.69], [7.24, 0.41, 5.15], [11.61, 3.45, 10.28], [5.21, 1.28, 0.44], [6.83, 2.12, 12.51], [8.1, 8.71, 12.28], [9.12, 0.58, 1.15], [10.95, 13.66, 2.62], [5.58, 2.32, 2.65], [10.79, 7.09, 10.05], [10.93, 13.19, 5.06], [12.82, 2.73, 0.15]], "S": [[1.66, 9.59, 9.25], [5.91, 13.15, 10.39], [8.77, 12.53, 4.87], [1.22, 12.42, 13.43], [5.19, 1.33, 7.55], [2.43, 3.13, 3.21], [11.45, 11.92, 13.37], [13.4, 11.67, 7.08], [8.28, 1.69, 8.94], [11.14, 2.89, 4.62], [12.4, 1.56, 7.69], [0.03, 8.16, 6.85], [2.46, 10.11, 1.95], [8.58, 5.68, 0.09], [10.39, 8.18, 12.27], [3.72, 7.99, 13.31], [7.04, 7.8, 6.79], [2.81, 0.62, 10.1], [6.41, 10.97, 6.86], [10.09, 12.77, 8.5], [13.37, 11.23, 2.43], [10.95, 6.32, 5.54], [2.55, 4.92, 0.23], [5.54, 4.5, 2.04]], "Se": [[4.36, 5.07, 7.07], [13.15, 0.37, 11.36], [9.52, 4.7, 10.55], [8.32, 10.4, 10.32], [4.44, 11.44, 12.88], [10.11, 9.62, 7.06], [13.06, 0.66, 1.56], [5.11, 8.74, 9.64], [3.03, 6.79, 3.02], [5.62, 12.02, 2.67], [2.95, 5.9, 10.6], [13.82, 9.28, 13.08], [12.61, 4.43, 1.84], [7.96, 1.84, 2.95], [13.09, 7.8, 2.69], [5.2, 2.97, 10.83], [8.57, 5.17, 3.41], [13.13, 6.63, 10.49], [6.44, 8.24, 3.11], [12.16, 9.92, 9.92], [8.33, 4.04, 6.77], [1.7, 2.33, 6.94], [3.53, 8.97, 6.19], [2.94, 1.72, 13.7]], "Si": [[8.02, 10.3, 0.33], [4.07, 9.77, 0.55], [0.14, 7.48, 0.61], [10.9, 7.74, 1.96], [11.04, 1.35, 11.28], [12.67, 5.67, 13.79], [9.79, 7.01, 3.87], [4.85, 0.98, 9.59], [3.87, 2.85, 6.53], [10.91, 1.46, 6.23], [9.4, 0.26, 10.04], [0.79, 10.71, 0.78], [10.52, 6.6, 13.79], [10.21, 10.73, 9.06], [13.12, 13.25, 13.41], [2.02, 8.09, 7.72], [9.84, 4.51, 5.16], [5.43, 9.1, 7.42], [8.66, 1.76, 6.79], [11.39, 11.57, 1.66], [7.94, 9.69, 6.15], [6.09, 9.96, 1.7], [7.62, 13.81, 11.54], [3.01, 2.23, 11.51], [2.56, 5.81, 8.32], [13.72, 9.87, 8.14], [5.61, 12.8, 0.52], [3.43, 4.67, 2.2], [2.41, 6.96, 0.84]]}}, "density": {"method": "The volume that VASP's r²SCAN+rVV10 gave after the learned potential's quench.", "known_error": "It was about 4% under the measured density in 32 chalcogenide glasses and films.", "g_per_cm3": 3.22}, "thermal_conductivity": {"method": "Calculated by the harmonic theory of Allen and Feldman, in r²SCAN+rVV10 without spin, by our plane-wave PAW DFT code. That relaxed the cell's atoms again at its volume, to 0.003 eV/Å, and found its force constants by perturbation theory, at 300 eV and Γ. They were interpolated to 4×4×4 wavevectors, with the long-ranged forces of the Born charges. A mode's diffusivity sums its couplings to the others by the heat flux, and we gave that sum's delta function a Gaussian's standard deviation of 0.63 meV, which is four spacings of the lower half of the modes. The modes have Bose–Einstein statistics, and the structure is frozen at every temperature. Anharmonicity, the long free paths of sound waves, any electrons' heat and a film's interfaces are left out.", "known_error": "It usually reads low, and it failed its check on changes. For about 35 chalcogenide glasses and films at room temperature, it gave a median of about 0.75 of the measured value, and 0.6 to 1.15 for eight in ten. Most bulk selenides read about 0.7, as did Ge₂Sb₂Te₅, the best-measured film, while one laboratory's films and two Te-rich glasses mostly read high. It followed the changes among bulk Ge–Ga–Se glasses, but among like tellurides it did worse than assuming none. Other temperatures are unchecked, and many such glasses soften or crystallise below 600 K.", "at_300_k_w_per_m_k": 0.211, "along_x_y_and_z_at_300_k_w_per_m_k": [0.222, 0.227, 0.184], "by_temperature_w_per_m_k": {"100 K": 0.174, "150 K": 0.193, "200 K": 0.202, "250 K": 0.208, "300 K": 0.211, "400 K": 0.214, "500 K": 0.216, "600 K": 0.217}}, "dielectric_response": {"method": "Perturbation theory in r²SCAN+rVV10 by our DFT code, on one shifted k-point, with the ions' part from the harmonic modes at Γ. One soft mode can dominate that part in a cell.", "known_error": "These weren't checked against measurements, and defect levels in a quenched cell's gap can inflate them. In 99 chalcogenide cells the electronic constant was a median 6% above that of a method in VASP, and the static one 9%. In this cell, the program warned that the k-points may be too few for this response.", "electronic_dielectric_constant": 7.07, "static_dielectric_constant": 9.91, "mean_born_charges_e": {"Ge": 0.93, "S": -1.65, "Se": -1.4, "Si": 1.79}}, "run_times": ["r²SCAN+rVV10 relaxation, perturbation theory with a field and Allen–Feldman sums in our DFT code (100 atoms): 679 s on 16 vCPUs (AMD EPYC)."]}